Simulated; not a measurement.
{"formula": "Co2Rh5Ir3", "space_group": "C2/m", "property": "orbital make-up of the electronic states", "method": {"name": "r²SCAN, with Löwdin's projections of the states", "program": "our DFT code", "known_error": "In our tests on 61 crystals, our DFT code and VASP agreed within 0.05 eV on a centre and 1 point on a share nine times in ten, but another choice of orbitals often changes a share by 10 to 60% of itself, and typically moves a centre by 0.1 eV, or by 0.3 for an early metal's d and 0.7 for a metal's p."}, "notes": ["Our DFT code projects the states on free atoms' orbitals, made orthogonal by Löwdin's method, and our own script averages over energy, so counts and shares are approximate.", "A shell's centre is the mean energy of the middle 80% of its filled states, over all its element's atoms, and its marks are the means around their 10% and 90% points. Its count includes its share of the bonds, so a formally empty shell has one too.", "Energies are from the Fermi level, and states are counted down to −12 eV. A shell may have gaps between its marks, so its centre is a mean and needn't be a level. Weight in a distant band can pull a mark far out, and the centre too.", "Densities of states are of both spins, and are converged to about 5%, except beside narrow peaks and in dips. Those at the Fermi level are averaged over about 0.1 eV, so beside a steep edge they take in its tail.", "The rest of the states lies in shells that aren't named, such as most elements' outer s, or in no orbital, as between the atoms. Most metals' empty p shells aren't projected on, so their neighbours' counts and shares take in part of that weight.", "These states are calculated without spin–orbit coupling, which would split Ir 5d.", "The remaining notes are on the crystal's structure and ground state.", "r²SCAN puts the magnetic metals Cr, Fe and Co too low in energy beside many of their compounds, so one that has been made can seem unstable, most of all where that element is among its competing phases.", "r²SCAN can give a metal moments that are too large, or that the real one lacks, and can choose the wrong order."], "structure": {"cell": {"a": 8.83, "b": 2.679, "c": 11.593, "beta": 101.62}, "sites": [["Co", "4i", 0.4006, 0, 0.8016], ["Rh", "2a", 0, 0, 0], ["Rh", "4i", 0.1979, 0, 0.3944], ["Rh", "4i", 0.2989, 0, 0.1011], ["Ir", "2d", 0, 0.5, 0.5], ["Ir", "4i", 0.0989, 0, 0.7035]], "relaxed_in": "r²SCAN", "starting_structure": "a calculated one from the Alexandria database"}, "values": {"filled_shells": {"Co 3d": {"electrons_per_atom": 7.6, "centre_eV": -2.72, "lower_mark_eV": -5.0, "upper_mark_eV": -0.6}, "Rh 4d": {"electrons_per_atom": 8.2, "centre_eV": -3.14, "lower_mark_eV": -5.7, "upper_mark_eV": -0.7}, "Ir 5d": {"electrons_per_atom": 7.8, "centre_eV": -3.75, "lower_mark_eV": -6.4, "upper_mark_eV": -0.8}}, "states_at_the_fermi_level_per_eV_per_atom": 1.12, "mean_states_per_eV_per_atom_in_ranges_from_the_fermi_level": {"−1.5 to 0 eV": 1.22, "−0.3 to 0 eV": 1.11, "0 to 0.3 eV": 1.09, "0 to 1.5 eV": 1.07}, "shares_at_the_fermi_level_percent": {"Rh 4d": 48, "Ir 5d": 24, "Co 3d": 22, "the rest": 6}, "states_at_the_fermi_level_per_eV_per_atom_of_its_element": {"Co 3d": 1.24, "Rh 4d": 1.07, "Ir 5d": 0.9}}, "ground_state": {"method": "r²SCAN", "program": "our DFT code", "energy_above_hull_meV_per_atom": 45, "magnetic_order": "antiferromagnetic"}, "notes_on_the_results": {"notes": ["Within 1.5 eV of the Fermi level the density of states, per eV and atom and averaged over about 0.1 eV, is highest (1.54) at the lower end of that range. Within 1.5 eV of the Fermi level it is lowest (0.34) at the upper end of that range."]}, "run_times": {"this_property": ["Our DFT code, r²SCAN single point with density of states (10 atoms, 588 k-points, 4,056-point k-mesh for the density of states, spin-polarised): 10 min on 16 vCPUs (Intel Xeon)."]}}